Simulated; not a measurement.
{"formula": "ZnIn2S4", "space_group": "R3m", "property": "second-order optical susceptibility", "method": {"name": "r²SCAN perturbation theory to third order, for the electrons at low frequency with the ions held, on the structure from r²SCAN+rVV10", "program": "The DFT code, with our own scripts for the figures over directions", "known_error": "The error of these figures isn't known, since our tests against measurement counted no such run."}, "notes": ["The response has local fields but no excitons, and keeps r²SCAN's own gap, which is about 0.6 eV on its k-mesh, though a mesh can miss the band edges.", "The remaining notes are on the crystal's structure and ground state.", "A real form can lie above another if it is made at high pressure or temperature. DFT can also misrank two forms, as r²SCAN puts rutile above anatase, and hcp Co above bcc."], "caution": "Some of these results are doubtful; see the notes after them.", "values": {"powder_d_pm_per_V": null, "largest_d_with_pump_and_harmonic_polarised_alike_pm_per_V": null}, "structure": {"cell": {"a": 3.875, "c": 36.669}, "sites": [["Zn", "3a", 0, 0, 0], ["In", "3a", 0, 0, 0.2292], ["In", "3a", 0, 0, 0.4542], ["S", "3a", 0, 0, 0.092], ["S", "3a", 0, 0, 0.3473], ["S", "3a", 0, 0, 0.5207], ["S", "3a", 0, 0, 0.9299]], "relaxed_in": "r²SCAN+rVV10", "starting_structure": "a measured one from the Crystallography Open Database"}, "ground_state": {"method": "r²SCAN+rVV10", "program": "dft", "energy_above_hull_meV_per_atom": 79, "magnetic_order": "none"}, "notes_on_the_results": {"notes": ["This run failed a check, so its figures are only in these notes, as calculated, and aren't given as values. In r²SCAN+rVV10 the least direct gap is only 0.57 eV, under our limit of 0.7 eV, below which a response of third order depends strongly on the gap, and may not be converged.", "d = χ⁽²⁾/2 in pm/V, with x along a and z along c: d₃₃ = −91.1, d₂₂ = +49.9, d₃₁ = −40.1, and symmetry gives the rest.", "Kurtz and Perry's root mean square over orientations, as for a powder, is 71.7 pm/V. With the pump and its harmonic polarised alike, d reaches 92.4 pm/V, at θ = 44° from z and φ = 30° from x.", "The electrons' refractive index at low frequency is 2.567 for light polarised across c and 2.689 along it. Miller's ratio, the powder's d over the cube of the mean susceptibility of 5.80, is 0.367 pm/V. The run bounds its own numerical error at 0.13 pm/V in an entry of d.", "The remaining notes are on the crystal's structure and ground state.", "The crystal lies 79 meV per atom above another structure of this formula, one from the Materials Project in space group Fd-3m.", "At its size, the gap in r²SCAN+rVV10 is typically 20 to 40% too narrow, by our tests, and can be under half the real one."]}, "run_times": {"this_property": ["r²SCAN DFPT Raman tensors and χ⁽²⁾ with their ground state (7 atoms, 6×6×6 k-mesh, 16×16×16 k-mesh for the density and further k-points of its own for the field's response): 5.9 min on 16 vCPUs (Intel Xeon)."]}}